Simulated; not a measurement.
{"formula": "Tl2YUS4", "space_group": "P2/m", "property": "effective masses", "method": {"name": "r²SCAN+rVV10 without spin–orbit coupling or phonons, as the bare bands' conductivity masses, averaged over each edge's carriers at 300 K", "program": "The DFT code and BoltzTraP2 26.3.1", "known_error": "We have no test on magnets or on f bands, whose masses depend strongly on the functional."}, "notes": ["A carrier's mass is the harmonic mean over directions.", "The distance to the next band is the least at one k-point, among the states within 0.1 eV of the edge.", "The moments are held in their order, which a real crystal may have lost at 300 K. Another order, even of nearly the same energy, can halve or double a heavy mass.", "Values are capped at 50 mₑ. A heavier mass is only rough, and the interpolation's noise can make it far too light.", "In reality an actinide's 5f bands are much changed by spin–orbit coupling and by correlation, which are left out, so the figures for any edge that is made of them are only a rough guide.", "The remaining notes are on the crystal's structure and ground state.", "A partly filled 5f shell has several states in r²SCAN, and a calculation can end in one that is up to 0.1 eV per atom above the lowest, with another gap and another ranking of the magnetic orders.", "The ground state's moments on uranium are the spins alone, without the orbital moments that spin–orbit coupling brings. The real moments on uranium, and their order, may be quite different, or they may vanish.", "r²SCAN puts the filled 5f levels of uranium too high and the empty ones too low, so the real gap may be much wider than r²SCAN's.", "With spin–orbit coupling a gap in r²SCAN+rVV10 is usually too narrow, so it needn't be nearer the real one than the gap without.", "r²SCAN+rVV10 can choose the wrong magnetic order, or give one to a crystal that really has none."], "caution": "Some of these results are doubtful; see the notes after them.", "structure": {"cell": {"a": 6.994, "b": 4.034, "c": 7.844, "beta": 107.25}, "sites": [["Tl", "1a", 0, 0, 0], ["Tl", "1e", 0.5, 0.5, 0], ["Y", "1f", 0, 0.5, 0.5], ["U", "1g", 0.5, 0, 0.5], ["S", "2m", 0.2294, 0, 0.7005], ["S", "2n", 0.2606, 0.5, 0.2966]], "relaxed_in": "r²SCAN+rVV10", "starting_structure": "a calculated one from the Alexandria database"}, "values": {"electron_mass_mₑ": 1.2, "electron_masses_by_direction_mₑ": {"at 18° from the normal to the ab plane": 0.75, "along b": 1.5, "at 18° from a": 1.8}, "electron_density_of_states_mass_mₑ": 1.6, "effective_density_of_conduction_states_at_300_K_per_cm3": 5.2e+19, "distance_to_the_next_conduction_band_of_its_spin_eV": 0.09, "hole_mass_mₑ": 0.7, "hole_masses_by_direction_mₑ": {"along b": 0.24, "along [101]": 16, "at 7° from [10−1]": "over 50"}, "hole_density_of_states_mass_mₑ": 2.8, "effective_density_of_valence_states_at_300_K_per_cm3": 1.1e+20, "distance_to_the_next_valence_band_of_its_spin_eV": 0.34}, "ground_state": {"method": "r²SCAN+rVV10", "program": "dft", "energy_above_hull_meV_per_atom": 33, "magnetic_order": "antiferromagnetic"}, "notes_on_the_results": {"notes": ["Spin–orbit coupling, which is left out, takes much of r²SCAN+rVV10's gap, so the real masses may be far from these, and even several times lighter.", "Holes: 0.24 mₑ along b, 16.0 along [101] and 23000 at 7° from [10−1], with a harmonic mean of 0.70. Their density-of-states mass, with all bands and valleys, is 2.76 mₑ. At the edge's own wavevector, the next band of its spin lies 0.44 eV lower. Among the states within 0.1 eV of the edge, that vertical distance falls to about 0.34 eV.", "The gap of these bands, 0.21 eV, is well under HSE06's, 0.79, so a light band's mass is probably too light.", "The magnetic cell is twice as large as the crystal's primitive cell. That folds the bands, so the next band can be the same one, brought from another wavevector."]}, "run_times": {"this_property": ["r²SCAN+rVV10 single point with band energies, 6 runs (16 atoms, 100 k-points, spin-polarised): from 81 s (bands at 39 k-points) to 4.1 min (bands at 320 k-points) on 16 vCPUs (Intel Xeon), summing to 18 min.", "BoltzTraP2, band interpolation and Boltzmann transport (16 atoms, 14 bands, 755 irreducible k-points): 22 s on 4 vCPUs (Intel Xeon).", "Together these used 4.8 vCPU-hours."]}}